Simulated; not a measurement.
{"formula": "BaLa2MnS5", "space_group": "I4/mcm", "property": "vacancy", "of": {"defect": "S vacancy", "site": ["S", "4c", 0, 0, 0], "charge": 0}, "method": {"name": "r²SCAN supercell, relaxed in a fixed cell", "program": "dft", "known_error": "In 25 pure metals the vacancy's energy was 0.3 eV from the measured one on average and up to 1.1 eV off, and five vacancies other than O's in compounds with a gap were 0.2 to 1.1 eV too low; no alloy or metallic compound was checked, and of magnetic compounds only two oxides, whose O vacancies were 0.3 and 0.9 eV too high."}, "notes": ["It is in an antiferromagnetic supercell of 72 atoms that repeats every 11.3 Å.", "In the compound the chemical potential of S is at most its element's, and wherever it is lower, the vacancy costs less by as much.", "This functional tends to spread electrons that may really be localised, with a distortion and a deep level, and no starting structure was made to localise a single one.", "Only the neutral defect was calculated, though in a crystal with a gap a charged one may cost less.", "An element's sites are numbered in the order in which the structure lists them.", "The remaining notes are on the crystal's structure and ground state.", "r²SCAN can choose the wrong magnetic order, or give one to a crystal that really has none."], "caution": "The crystal's structure or ground state is in some doubt; see the notes after the results.", "structure": {"cell": {"a": 8.023, "c": 13.817}, "sites": [["Ba", "4a", 0, 0, 0.25], ["La", "8h", 0.1627, 0.6627, 0], ["Mn", "4b", 0, 0.5, 0.25], ["S", "4c", 0, 0, 0], ["S", "16l", 0.1514, 0.6514, 0.3646]], "relaxed_in": "r²SCAN", "starting_structure": "a measured one from the Crystallography Open Database"}, "values": {"formation_energy_with_its_atom_put_in_its_element_eV": 3.59, "the_same_with_no_atom_moved_eV": 4.28, "element_as": "orthorhombic S₈ (space group Fddd)", "change_of_net_moment_muB": null}, "ground_state": {"method": "r²SCAN", "program": "dft", "energy_above_hull_meV_per_atom": 0, "magnetic_order": "antiferromagnetic"}, "notes_on_the_results": {"notes": ["Of the sites that DFT relaxed, the cheapest is S1.", "Relaxing moves the nearest atoms: 4 La by 0.14 Å outwards; 2 Ba by 0.11 Å outwards; 8 S by 0.16 Å inwards on average.", "It has a net moment of 1.70 μB. This cell's electrons don't divide between the spins in whole numbers, as a lone defect's would, so its moment is unsure. The crystal's gap in r²SCAN is 1.59 eV, and the vacancy leaves 2.0 electrons in the conduction band or near it. Electrons or holes crowd the band of so small a cell, and an estimate of that, 0.20 eV, has been taken off the energy. Even so, the vacancy's energy can lie 0.5 eV from a lone one's.", "A learned potential (PET-OMat) gave DFT its first guess, and found no other low minimum by pushing the atoms around this vacancy. A further site was relaxed only with that potential, which puts S2 higher, though it can misrank them.", "The remaining notes are on the crystal's structure and ground state.", "Without a U, the gap in r²SCAN of a compound with moments on an open d shell can be several times too narrow."]}, "run_times": {"this_property": ["The learned potential PET-OMat, relaxations of a supercell with a vacancy (71 atoms, 2 defect positions): 33 s on 16 vCPUs (AMD EPYC).", "r²SCAN relaxation in a fixed cell, 2 runs (4 k-points, spin-polarised): 41 s (72 atoms, 4 steps) and 59 s (71 atoms, 5 steps) on 16 vCPUs (AMD EPYC).", "r²SCAN single point, 3 runs (71 atoms, spin-polarised): from 29 s (4 k-points) to 46 s (8 k-points) on 16 vCPUs (AMD EPYC), summing to 1.9 min.", "r²SCAN single point, 2 runs (18 atoms, spin-polarised): 17 s (16 k-points) and 23 s (32 k-points) on 4 vCPUs (AMD EPYC).", "Together these used 68 vCPU-minutes.", "Its runs, timed or not, include those on the perfect crystal, but not any shared ones behind its element's energy."]}}